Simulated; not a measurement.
{"title": "HCl breaking the Ge–Ge dimer bond of (*Ge)₂(*GeH)Ge(SH), on Ge(100)-(2×1), with one SH and one H on each dimer, and every SH on the same side of the row, at site 2", "sort": "cleavage of a dimer bond", "process": "chemical etching, by neutral molecules or atoms in a vacuum, with no ions, light or solvent", "equation": "(*Ge)₂(*GeH)Ge(SH) + HCl(g) → (*Ge)₂GeCl(SH) + *GeH₂", "notation": "A star marks an atom that is bound to the rest of the solid, a dot a dangling bond, and (g) one molecule or atom in the gas.", "surface": "Ge(100)-(2×1), with one SH and one H on each dimer, and every SH on the same side of the row.", "molecules": ["HCl, hydrogen chloride"], "series": [{"series": "A molecule breaks one of a surface atom's bonds (the proton's relay: none; the surface: Ge(100)-(2×1), with one SH and one H on each dimer, and every SH on the same side of the row; the site: 2; the bond: to *GeH (a dimer bond); the atom's end groups: (SH); the atom's bonds to the solid: 3)", "what_changes": "the etchant", "here": "HCl"}, {"series": "A molecule breaks one of a surface atom's bonds (the etchant: HCl; the proton's relay: none; the surface: Ge(100)-(2×1), with one SH and one H on each dimer, and every SH on the same side of the row; the site: 2; the atom's end groups: (SH); the atom's bonds to the solid: 3; the kind of bond: one to the solid)", "what_changes": "the bond", "here": "to *GeH (a dimer bond)"}, {"series": "A molecule breaks one of a surface atom's bonds (the etchant: HCl; the proton's relay: none; the atom's end groups: (SH); the atom's bonds to the solid: 3; the kind of bond: one to the solid)", "what_changes": "the surface and its site, and where an atom has unlike bonds the one that breaks", "here": "Ge(100)-(2×1), with one SH and one H on each dimer, and every SH on the same side of the row; site 2; (*Ge)₂(*GeH)Ge(SH); bond to *GeH (a dimer bond)"}], "method": {"slab": "The slab was cut from the bulk crystal, with 7 atomic layers and an H-capped back. The lowest 2 layers and their H are held. The best arrangements from annealing with the learned potential PET-MAD-S were at most 0.01 eV lower in DFT. For this record DFT relaxed all but the 32 held atoms of the slab's 84 (Ge₅₆H₂₄S₄), in a periodic cell of 11.31 by 11.31 Å at 90° (1.28 nm²) that is 25 Å high.", "dft": "Plane-wave PAW DFT, with a cutoff of 510 eV (around which the plane waves fade out), a 2×2 mesh of k-points shifted from Γ by 0.5 and 0.5 of a step, Gaussian smearing of 0.01 eV and a dipole correction. Each gas is one molecule in a box, at the same cutoff. Structures were converged on r²SCAN+rVV10's own forces, to 0.03 eV/Å unless a doubt says otherwise, by our optimiser, in which a learned potential only chooses the next point. Each energy is then a single point with a search for lower electronic states, magnetic ones included. The values in HSE06-D3(BJ), rev-vdW-DF2, RPBE and ωB97M-V are such single points on r²SCAN+rVV10's structures, and not those methods' own minima or saddles. RPBE has no dispersion term, so can put a state that dispersion binds, as it does a large adsorbed molecule, far too high.", "search": "Paths were searched with the potential PET-MAD (PET-MAD-S 1.6, learned from r²SCAN without spin), with D3(BJ) added. From 1 choice of reacting atoms it relaxed 109 poses with the bonds half made, tried to climb from 16 of them to saddles, and drove the bonds from 10 other starts, and found 20 paths, repeats included. 5 of the lowest paths were then tried in DFT. The record gives one that runs downhill from the gas if there is one, and otherwise the lowest, preferring those without side reactions. Each saddle has a negative curvature in DFT, and was followed down on both sides. A lower path, or another reaction altogether, may exist. Any barrier between the gas and the path's start wasn't searched for in DFT. Beside those counts, a second search from 28 new starts, with another learned potential, offered DFT two further paths. The lowest product was also sought by a second search, from new starts.", "zero_point_terms": "They are harmonic, from the vibrations of 11 atoms at and around the reacting bonds, with all the others held.", "warnings": "The optimiser's points go through the program's interface for dynamics, which can warn of a trajectory's energy whenever the search jumps to an unrelated structure. A real change of electronic state at a given structure shows against its single point, and is then listed as a doubt."}, "known_errors": ["Where 17 saddles from the same search were set against experiments, mostly for small molecules on silicon and metals, r²SCAN+rVV10's energy from the gas was off by 0.38 eV on average (70% of their mean size), and too low in 16. Against seven measured activation energies of eliminations from silanes, halodisilanes and germanes in the gas, r²SCAN+rVV10 with zero-point terms was off by 0.18 eV on average (8%), and missed our mark on the changes between like reactions (0.28 eV off, or about 100% of their mean size). On those molecules ωB97M-V (7%) and CCSD(T) (5%) met our marks. The highest step of one atom's removal didn't predict the measured activation energies of eight whole etches of Si and SiO₂, and missed our mark. Three of those, all by halogens or their atoms, had a stage for which no path to a stable product was found, and the other five were off by 0.8 eV on average (about 80%).", "In a random 44 steps with a whole barrier, a harder search from another seed moved that by a mean 0.04 eV (3%), and lowered no highest saddle by over 0.05 eV, but in two it found only a barrier 0.3 or 0.5 eV (5 or 48%) higher. Of eight with a partial or stray path, it lowered one by 1.05 eV (75% of those barriers' mean). Of 11 with no barrier, it gave a saddle in one. ", "Energies are electronic ones, extrapolated to no smearing, with no zero-point, thermal or entropy terms and no spin–orbit coupling. They hold for this slab and coverage, and the slab's size wasn't varied for this case."], "doubts": ["Some of these results are doubtful; see the notes after them."], "reacting_bonds": {"mechanism_searched": "The reacting Ge atom gains Cl, and the Ge atom from which it parts gains H.", "site_and_mechanism": "directly", "bonds_to_form": ["Ge49–Cl85", "Ge52–H86"], "bonds_to_break": ["Cl85–H86", "Ge49–Ge52"]}, "outcome": "One saddle was found on the path.", "values": [{"quantity": "barrier", "definition": "The energy of the saddle less that of the adsorbed complex. The path itself starts 0.18 eV above the latter, and no barrier between those two was calculated.", "eV": {"r²SCAN+rVV10": 1.36, "HSE06-D3(BJ)": 1.49, "rev-vdW-DF2": 1.27, "RPBE": 1.59, "ωB97M-V": 1.58}, "agreement": "The slab's 4 methods with dispersion span 0.31 eV, or 23% of r²SCAN+rVV10's value.", "zero_point_term_to_add_eV": {"r²SCAN+rVV10": -0.09}}, {"quantity": "saddle's energy from the gas", "definition": "The energy of the saddle less that of the reactants apart. It's negative where the saddle lies below the gas's level.", "eV": {"r²SCAN+rVV10": 1.04, "HSE06-D3(BJ)": 1.15, "rev-vdW-DF2": 0.96, "RPBE": 1.59, "ωB97M-V": 1.34}, "agreement": "The slab's 4 methods with dispersion agree on the sign, and span 0.38 eV, or 37% of r²SCAN+rVV10's value. RPBE, without dispersion, has the same sign as r²SCAN+rVV10.", "zero_point_term_to_add_eV": {"r²SCAN+rVV10": -0.04}}, {"quantity": "reverse barrier", "definition": "The energy of the saddle less that of the path's end.", "eV": {"r²SCAN+rVV10": 1.45, "HSE06-D3(BJ)": 1.59, "rev-vdW-DF2": 1.25, "RPBE": 1.18, "ωB97M-V": 1.9}, "agreement": "The slab's 4 methods with dispersion span 0.65 eV, or 45% of r²SCAN+rVV10's value.", "zero_point_term_to_add_eV": {"r²SCAN+rVV10": -0.1}}, {"quantity": "adsorption energy", "definition": "The energy of the adsorbed complex less that of the reactants apart. It's negative where the gas binds, before it reacts. Only places near the reacting sites were searched.", "eV": {"r²SCAN+rVV10": -0.32, "HSE06-D3(BJ)": -0.34, "rev-vdW-DF2": -0.31, "RPBE": 0.0, "ωB97M-V": -0.23}, "agreement": "The slab's 4 methods with dispersion agree on the sign, and span 0.11 eV, or 34% of r²SCAN+rVV10's value.", "zero_point_term_to_add_eV": {"r²SCAN+rVV10": 0.05}}, {"quantity": "reaction energy", "definition": "The energy of the path's end less that of the reactants apart. It's negative where the step releases energy. The product is the minimum in which this path ends, and may not be the lowest.", "eV": {"r²SCAN+rVV10": -0.41, "HSE06-D3(BJ)": -0.43, "rev-vdW-DF2": -0.29, "RPBE": 0.41, "ωB97M-V": -0.55}, "agreement": "The slab's 4 methods with dispersion agree on the sign, and span 0.26 eV, or 63% of r²SCAN+rVV10's value. RPBE, without dispersion, has the opposite sign to r²SCAN+rVV10.", "zero_point_term_to_add_eV": {"r²SCAN+rVV10": 0.06}}], "rate_constants": {"about": "log₁₀ of rates in s⁻¹ over one saddle at one site, by harmonic transition-state theory. Each takes its method's energies, and r²SCAN+rVV10's quantum vibrations of the atoms that the zero-point terms cover, with those under 50 cm⁻¹ raised to that. The spread is that of the methods with dispersion. It isn't the whole error, since tunnelling, other paths, anharmonic motion and the other atoms' entropy are left out. None is given where a barrier is too low for the theory, or from a molecule that the method binds by under 3kT. They haven't been checked against measurements, and aren't rates of growth or etching.", "tables": [{"of": "From the gas over the saddle. It's for a free site and an ideal gas at 1 Torr, and holds while adsorbed molecules mostly desorb again. None is given where they would mostly fill the site.", "rates": [{"celsius": 25, "log10_per_second": {"r²SCAN+rVV10": -14.1, "HSE06-D3(BJ)": -16.0, "rev-vdW-DF2": -12.8, "RPBE": -23.4, "ωB97M-V": -19.3}, "spread_in_decades": 6.5}, {"celsius": 250, "log10_per_second": {"r²SCAN+rVV10": -6.8, "HSE06-D3(BJ)": -7.9, "rev-vdW-DF2": -6.1, "RPBE": -12.1, "ωB97M-V": -9.7}, "spread_in_decades": 3.6}, {"celsius": 600, "log10_per_second": {"r²SCAN+rVV10": -2.8, "HSE06-D3(BJ)": -3.4, "rev-vdW-DF2": -2.3, "RPBE": -6.0, "ωB97M-V": -4.5}, "spread_in_decades": 2.2}]}, {"of": "From the adsorbed complex over the saddle. The molecule can desorb instead, so this doesn't rank gases by how readily they react.", "rates": [{"celsius": 25, "log10_per_second": {"r²SCAN+rVV10": -9.1, "HSE06-D3(BJ)": -11.4, "rev-vdW-DF2": -7.7, "RPBE": null, "ωB97M-V": -12.9}, "spread_in_decades": 5.2}, {"celsius": 250, "log10_per_second": {"r²SCAN+rVV10": 0.3, "HSE06-D3(BJ)": -1.0, "rev-vdW-DF2": 1.1, "RPBE": null, "ωB97M-V": -1.9}, "spread_in_decades": 3.0}, {"celsius": 600, "log10_per_second": {"r²SCAN+rVV10": 5.3, "HSE06-D3(BJ)": 4.5, "rev-vdW-DF2": 5.8, "RPBE": null, "ωB97M-V": null}}]}, {"of": "Backwards from the path's end over the saddle.", "rates": [{"celsius": 25, "log10_per_second": {"r²SCAN+rVV10": -10.2, "HSE06-D3(BJ)": -12.5, "rev-vdW-DF2": -6.9, "RPBE": -5.8, "ωB97M-V": -17.8}, "spread_in_decades": 10.9}, {"celsius": 250, "log10_per_second": {"r²SCAN+rVV10": -0.2, "HSE06-D3(BJ)": -1.6, "rev-vdW-DF2": 1.6, "RPBE": 2.3, "ωB97M-V": -4.6}, "spread_in_decades": 6.2}, {"celsius": 600, "log10_per_second": {"r²SCAN+rVV10": 5.1, "HSE06-D3(BJ)": 4.3, "rev-vdW-DF2": 6.3, "RPBE": 6.7, "ωB97M-V": 2.5}, "spread_in_decades": 3.8}]}]}, "notes": ["A separate search over sites and conformers found no product of this equation alone that lies more than 0.05 eV below this path's."], "states": {"about": "All of these are r²SCAN+rVV10's, unless a key names another method. An atom's number is its place in the cell, and a bonded neighbour is any atom within about 1.3 times the sum of the covalent radii, which at a saddle can be a mere contact. Energies count from the surface before the step, with any arriving gas far away. An imaginary wavenumber is from DFT's curvature along a direction that the optimiser's model gave, so its size is a lower limit. Stiff vibrations are the harmonic ones above 1300 cm⁻¹, of the atoms around the reacting bonds alone. Bader's charges are left out where their basins were doubtful, and on a slab with covalent bonds between like atoms, where their signs can mislead. Löwdin's are on another scale, and are too positive by the electrons that their orbitals miss, as their mean shows. A slab's gap and edges are those of the whole thin slab at its k-points, surface states and underside included, so they aren't the material's own. Those points omit Γ, so they can overstate even the slab's gap, and serve only to compare states. Where a molecule has no bound empty level, its LUMO is a state of its box. The dipole is the whole cell's, and is positive where its positive end is on top.", "in_order": [{"state": "the surface before the step", "is": "a minimum", "lengths_Å": {"Ge49–Ge52": 2.5}, "stiff_vibrations_per_cm": [2068, 2657], "bonded_neighbours_Å": {"Ge49": "S73 2.26, Ge42 2.45, Ge41 2.46, Ge52 2.50", "Ge52": "H78 1.54, Ge44 2.44, Ge45 2.44, Ge49 2.50"}, "loewdin_charges_e": {"Ge49": 0.19, "Ge52": 0.1, "mean of all atoms": 0.03}, "gap_eV": {"r²SCAN+rVV10": 1.38, "HSE06-D3(BJ)": 1.78}, "band_edges_from_the_vacuum_eV": {"r²SCAN+rVV10": {"highest_filled": -5.39, "lowest_empty": -4.02}, "HSE06-D3(BJ)": {"highest_filled": -5.61, "lowest_empty": -3.83}}, "dipole_e_Å": -0.36}, {"state": "the arriving gas", "is": "a molecule of HCl", "lengths_Å": {"Cl85–H86": 1.28}, "stiff_vibrations_per_cm": [2972], "bonded_neighbours_Å": {"Cl85": "H86 1.28", "H86": "Cl85 1.28"}, "loewdin_charges_e": {"Cl85": -0.19, "H86": 0.28, "mean of all atoms": 0.05}, "homo_lumo_gap_eV": {"r²SCAN+rVV10": 7.77, "HSE06-D3(BJ)": 8.29}}, {"state": "the adsorbed complex", "is": "a minimum off the path, the lowest that was found with the gas whole, which may lie at another site", "energy_eV": -0.32, "lengths_Å": {"Cl85–H86": 1.33, "H86–S73": 2.12, "Cl85–H84": 2.48}, "stiff_vibrations_per_cm": [2099, 2257, 2566], "bonded_neighbours_Å": {"S73": "H74 1.35, Ge49 2.27", "H84": "S83 1.35", "Cl85": "H86 1.33", "H86": "Cl85 1.33"}, "loewdin_charges_e": {"S73": -0.17, "H84": 0.16, "Cl85": -0.24, "H86": 0.22, "mean of all atoms": 0.03}, "gap_eV": {"r²SCAN+rVV10": 1.37, "HSE06-D3(BJ)": 1.78}, "dipole_e_Å": -0.43}, {"state": "the path's start", "is": "a minimum", "energy_eV": -0.14, "lengths_Å": {"Ge49–Cl85": 4.85, "Ge52–H86": 3.59, "Cl85–H86": 1.28, "Ge49–Ge52": 2.5}}, {"state": "the saddle", "is": "a saddle", "energy_eV": 1.04, "lengths_Å": {"Ge49–Cl85": 3.26, "Ge52–H86": 1.79, "Cl85–H86": 1.88, "Ge49–Ge52": 3.08}, "angles_deg": {"H86–Cl85–Ge49": 29, "Ge52–Ge49–Cl85": 61, "Cl85–H86–Ge52": 122, "Ge49–Ge52–H86": 33}, "imaginary_wavenumber_per_cm": 690, "stiff_vibrations_per_cm": [2100, 2619], "bonded_neighbours_Å": {"Ge49": "H86 1.85, S73 2.22, Ge41 2.44, Ge42 2.45", "Ge52": "H78 1.53, H86 1.79, Ge44 2.44, Ge45 2.45", "Cl85": "none", "H86": "Ge52 1.79, Ge49 1.85"}, "loewdin_charges_e": {"Ge49": 0.33, "Ge52": 0.24, "Cl85": -0.49, "H86": 0.06, "mean of all atoms": 0.03}, "gap_eV": {"r²SCAN+rVV10": 1.25, "HSE06-D3(BJ)": 1.68}, "dipole_e_Å": -0.65}, {"state": "the path's end", "is": "a minimum", "energy_eV": -0.41, "lengths_Å": {"Ge49–Cl85": 2.21, "Ge52–H86": 1.52, "Cl85–H86": 2.75, "Ge49–Ge52": 4.54}, "stiff_vibrations_per_cm": [2061, 2149, 2625], "bonded_neighbours_Å": {"Ge49": "Cl85 2.21, S73 2.22, Ge41 2.43, Ge42 2.44", "Ge52": "H86 1.52, H78 1.54, Ge45 2.43, Ge44 2.43", "Cl85": "Ge49 2.21", "H86": "Ge52 1.52"}, "loewdin_charges_e": {"Ge49": 0.43, "Ge52": 0.21, "Cl85": -0.28, "H86": 0.0, "mean of all atoms": 0.03}, "gap_eV": {"r²SCAN+rVV10": 1.5, "HSE06-D3(BJ)": 1.9}, "dipole_e_Å": -0.36}]}, "structures": {"about": "Positions in Å of the reacting groups and the atoms that hold them, with the vacuum along +z. The minima and saddles are r²SCAN+rVV10's. The slab is periodic in its plane, so two bonded atoms may be printed a cell apart.", "the path's start": "Ge41 4.31 4.16 13.98; Ge42 7.15 7.00 13.99; Ge44 6.98 1.48 14.02; Ge45 9.83 4.33 14.03; Ge49 6.20 5.11 15.23; Ge52 7.97 3.34 15.27; S73 5.73 5.58 17.40; H78 8.30 2.96 16.72; Cl85 9.31 5.15 18.95; H86 8.90 3.97 18.67", "the saddle": "Ge41 4.27 4.12 13.94; Ge42 7.18 7.04 14.03; Ge44 6.96 1.47 13.97; Ge45 9.86 4.34 14.08; Ge49 5.95 5.31 15.26; Ge52 8.13 3.14 15.31; S73 5.04 5.92 17.20; H78 8.49 2.57 16.69; Cl85 8.34 5.50 17.46; H86 7.43 4.59 16.10", "the path's end": "Ge41 4.25 4.17 13.94; Ge42 7.15 7.05 13.97; Ge44 7.02 1.44 14.04; Ge45 9.87 4.29 14.04; Ge49 5.65 5.64 15.28; Ge52 8.87 2.44 15.26; S73 4.49 6.99 16.61; H78 9.95 1.38 14.98; Cl85 6.75 4.41 16.75; H86 8.78 2.55 16.77"}, "notes_on_the_results": {"doubts": ["Another proposed path, which might be lower, came to nothing in DFT. A fragment took another site first."]}, "run_times": ["search for the step's paths with the learned potential PET-MAD and D3(BJ) (86 atoms): 2,109 s on 16 vCPUs (AMD EPYC).", "starts for a second search with the learned potential PET-MAD and D3(BJ) (86 atoms): 200 s on 8 vCPUs (Intel Xeon).", "searches for saddles and their ends with a learned potential, and not DFT (86 atoms): 70 s on one shared H100.", "single points on a second search's paths with the learned potential PET-MAD and D3(BJ) (86 atoms): 48 s on 4 vCPUs (AMD EPYC).", "r²SCAN+rVV10 relaxation, with the learned potential PET-MAD choosing the steps, 9 runs (84 to 86 atoms): 67 to 146 s each on 16 vCPUs (AMD EPYC, Intel Xeon).", "r²SCAN+rVV10 single point, with a search for lower electronic states, 12 runs (84 to 86 atoms): 98 to 194 s each on 16 vCPUs (AMD EPYC, Intel Xeon).", "r²SCAN+rVV10 relaxation of a molecule in the DFT code, with the learned potential PET-MAD choosing the steps (2 atoms): 11 s on 8 vCPUs (AMD EPYC).", "r²SCAN+rVV10 single point of a molecule in the DFT code, with a search for lower electronic states (2 atoms): 14 s on 8 vCPUs (AMD EPYC).", "r²SCAN+rVV10 search for saddles and their ends in the DFT code, with the learned potential PET-MAD choosing the steps (86 atoms): 5,684 s on 16 vCPUs (Intel Xeon).", "search for the lowest product with the learned potential PET-MAD and D3(BJ) (86 atoms): 366 s on 16 vCPUs (AMD EPYC).", "first guesses at the step's saddles with the learned potential PET-MAD and D3(BJ) (86 atoms): 310 s on 16 vCPUs (AMD EPYC).", "relaxations with a learned potential, and not DFT (86 atoms): 37 s on one shared H100.", "checks of the proposed structures with the learned potential PET-MAD and D3(BJ) (86 atoms): 15 s on 8 vCPUs (Intel Xeon).", "rev-vdW-DF2 single point of a molecule in the DFT code, with a search for lower electronic states (2 atoms): 8 s on 8 vCPUs (AMD EPYC).", "RPBE single point of a molecule in the DFT code, with a search for lower electronic states (2 atoms): 5 s on 8 vCPUs (AMD EPYC).", "HSE06-D3(BJ) single point of a molecule in the DFT code, with a search for lower electronic states (2 atoms): 11 s on 8 vCPUs (AMD EPYC).", "ωB97M-V single point of a molecule in the DFT code, with a search for lower electronic states (2 atoms): 29 s on 8 vCPUs (AMD EPYC).", "rev-vdW-DF2 single point, with a search for lower electronic states (84 atoms): 136 s on 16 vCPUs (Intel Xeon).", "RPBE single point, with a search for lower electronic states (84 atoms): 224 s on 16 vCPUs (Intel Xeon).", "HSE06-D3(BJ) single point, with a search for lower electronic states (84 atoms): 938 s on 16 vCPUs (Intel Xeon).", "ωB97M-V single point, with a search for lower electronic states (84 atoms): 2,168 s on 16 vCPUs (AMD EPYC).", "rev-vdW-DF2 single points on 3 structures in the DFT code, with a search for lower electronic states (86 atoms): 259 s on 16 vCPUs (AMD EPYC).", "RPBE single points on 3 structures in the DFT code, with a search for lower electronic states (86 atoms): 417 s on 16 vCPUs (Intel Xeon).", "HSE06-D3(BJ) single points on 3 structures in the DFT code, with a search for lower electronic states (86 atoms): 73 s on one H100.", "ωB97M-V single points on 3 structures in the DFT code, with a search for lower electronic states (86 atoms): 155 s on one H100.", "r²SCAN+rVV10 force constants by finite differences in the DFT code, 4 runs (84 to 86 atoms): 844 to 1,458 s each on 16 vCPUs (AMD EPYC, Intel Xeon).", "r²SCAN+rVV10 force constants by finite differences in the DFT code (2 atoms): 21 s on 8 vCPUs (AMD EPYC)."]}